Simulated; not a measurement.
{"formula": "PSe", "space_group": "P2_1/c", "property": "phonon spectrum", "method": {"name": "harmonic phonons by finite displacements in r²SCAN+rVV10", "program": "The DFT code for the forces and phonopy 4.13 for the interpolation, with our own scripts for the force constants and sums", "known_error": "In our tests of r²SCAN on insulators without moments, the highest optical frequency at Γ, without any longitudinal shift, was typically 1.3% from the measured one (91 crystals) and the entropy at 298 K 1.2% (62), with nine in ten within about 6 and 4%, but one soft polar mode was 30% too low."}, "notes": ["The force constants are from frozen waves at 8 distinct wavevectors, on a superlattice that is at least 14 Å across.", "The LO–TO splitting is from Born charges and ε∞ found by perturbation theory with r²SCAN.", "The sums over the modes are given whether or not the crystal survives to each temperature, and leave out anharmonicity and thermal expansion.", "An instability between the calculated wavevectors could be missed, as could a weak one to a uniform strain.", "The Debye temperature is that of a Debye spectrum with the same mean frequency, and can lie far from the usual one, which rests on the sound waves.", "The dispersion's lines are in the reciprocal axes of the conventional cell, and run from Γ up to the wave that doubles the primitive cell. A point with * is interpolated, which is least sure for the lowest branches, and can make a real mode imaginary. At ζ = 0 the longitudinal modes have their shift for that direction. Only the lowest and the highest modes are listed, and … stands for the rest.", "Wavevectors q are in the reciprocal axes of the conventional cell.", "The remaining notes are on the crystal's structure and ground state.", "The gap in r²SCAN+rVV10 is typically 20 to 30% too narrow, by our tests."], "caution": "The crystal's structure or ground state is in some doubt; see the notes after the results.", "structure": {"cell": {"a": 11.145, "b": 7.328, "c": 11.443, "beta": 115.52}, "sites": [["P", "4e", 0.17, 0.1941, 0.2413], ["P", "4e", 0.1747, 0.6295, 0.3061], ["P", "4e", 0.2648, 0.0062, 0.1565], ["P", "4e", 0.3271, 0.6922, 0.9467], ["Se", "4e", 0.1059, 0.7141, 0.6149], ["Se", "4e", 0.1945, 0.0521, 0.428], ["Se", "4e", 0.3274, 0.0801, 0.8069], ["Se", "4e", 0.4393, 0.6078, 0.8308]], "relaxed_in": "r²SCAN+rVV10", "starting_structure": "a calculated one from the Materials Project"}, "values": {"has_imaginary_modes": false, "highest_frequency_cm-1": 447, "optical_frequencies_at_gamma_cm-1": [23, 32, 32, 33, 36, 38, 43, 44, 47, 48, 52, 54, 54, 55, 60, 65, 65, 77, 78, 81, 81, 90, 94, 95, 96, 104, 105, 107, 108, 111, 112, 112, 114, 135, 136, 136, 138, 164, 165, 167, 169, 186, 188, 188, 188, 231, 233, 234, 235, 239, 239, 241, 241, 295, 296, 297, 298, 309, 311, 311, 312, 313, 314, 317, 318, 322, 322, 323, 325, 351, 353, 353, 353, 362, 363, 364, 365, 373, 374, 376, 378, 387, 388, 388, 389, 429, 429, 430, 430, 446, 446, 447, 447], "frequencies_at_zone_boundary_cm-1": {"q = (0, 0, 1/2)": [15, 15, 26, 26, 28, 28, 33, 33, 41, 41, 43, 43, 50, 50, 52, 52, 57, 57, 65, 65, 79, 79, 80, 80, 92, 92, 96, 96, 106, 106, 107, 107, 112, 112, 113, 113, 135, 135, 138, 138, 164, 164, 168, 168, 186, 186, 189, 189, 231, 231, 236, 236, 238, 238, 240, 240, 295, 295, 298, 298, 310, 310, 312, 312, 314, 314, 318, 318, 322, 322, 324, 324, 351, 351, 353, 353, 363, 363, 364, 364, 374, 374, 377, 377, 388, 388, 389, 389, 429, 429, 430, 430, 446, 446, 447, 447], "q = (1/2, 0, 0)": [17, 18, 18, 20, 25, 29, 31, 37, 38, 42, 48, 49, 49, 51, 52, 53, 54, 58, 63, 65, 77, 77, 80, 81, 92, 94, 95, 96, 104, 105, 107, 108, 108, 109, 114, 118, 133, 137, 137, 140, 164, 165, 167, 167, 184, 187, 188, 191, 232, 233, 233, 237, 239, 239, 239, 241, 296, 296, 297, 298, 309, 311, 311, 312, 313, 314, 317, 318, 321, 323, 324, 325, 351, 352, 353, 354, 362, 362, 363, 366, 374, 375, 376, 376, 388, 388, 389, 389, 429, 429, 430, 430, 446, 446, 447, 447], "q = (1/2, 0, 1/2)": [20, 20, 20, 20, 29, 29, 34, 34, 40, 40, 47, 47, 50, 50, 51, 51, 54, 54, 64, 64, 78, 78, 80, 80, 92, 92, 96, 96, 106, 106, 107, 107, 109, 109, 116, 116, 135, 135, 138, 138, 165, 165, 168, 168, 186, 186, 189, 189, 233, 233, 234, 234, 238, 238, 240, 240, 296, 296, 298, 298, 310, 310, 312, 312, 314, 314, 317, 317, 322, 322, 325, 325, 352, 352, 353, 353, 363, 363, 364, 364, 374, 374, 376, 376, 388, 388, 389, 389, 429, 429, 430, 430, 446, 446, 447, 447], "q = (0, 1/2, 0)": [26, 26, 33, 33, 36, 36, 39, 39, 42, 42, 44, 44, 47, 47, 54, 54, 60, 60, 62, 62, 80, 80, 83, 83, 89, 89, 96, 96, 113, 113, 116, 116, 117, 117, 119, 119, 124, 124, 126, 126, 156, 156, 160, 160, 188, 188, 189, 189, 227, 227, 231, 231, 238, 238, 241, 241, 304, 304, 306, 306, 309, 309, 309, 309, 318, 318, 320, 320, 329, 329, 336, 336, 348, 348, 349, 349, 355, 355, 356, 356, 383, 383, 386, 386, 387, 387, 389, 389, 433, 433, 435, 435, 441, 441, 442, 442], "q = (1/2, 1/2, 1/2)": [27, 27, 33, 33, 37, 37, 38, 38, 45, 45, 48, 48, 51, 51, 52, 52, 55, 55, 60, 60, 80, 80, 83, 83, 90, 90, 96, 96, 114, 114, 115, 115, 116, 116, 119, 119, 125, 125, 126, 126, 156, 156, 160, 160, 189, 189, 189, 189, 227, 227, 230, 230, 239, 239, 240, 240, 305, 305, 305, 305, 308, 308, 309, 309, 318, 318, 320, 320, 330, 330, 332, 332, 350, 350, 350, 350, 355, 355, 355, 355, 384, 384, 385, 385, 387, 387, 388, 388, 433, 433, 435, 435, 441, 441, 442, 442], "q = (1/2, 1/2, 0)": [28, 28, 31, 31, 36, 36, 38, 38, 44, 44, 48, 48, 50, 50, 52, 52, 57, 57, 61, 61, 79, 79, 84, 84, 89, 89, 96, 96, 113, 113, 116, 116, 117, 117, 118, 118, 125, 125, 126, 126, 156, 156, 160, 160, 187, 187, 190, 190, 227, 227, 231, 231, 238, 238, 240, 240, 305, 305, 306, 306, 308, 308, 309, 309, 319, 319, 320, 320, 329, 329, 334, 334, 348, 348, 350, 350, 354, 354, 357, 357, 384, 384, 385, 385, 387, 387, 389, 389, 433, 433, 435, 435, 441, 441, 442, 442], "q = (0, 1/2, 1/2)": [29, 29, 34, 34, 35, 35, 36, 36, 44, 44, 45, 45, 52, 52, 52, 52, 59, 59, 60, 60, 80, 80, 83, 83, 89, 89, 96, 96, 114, 114, 115, 115, 117, 117, 118, 118, 125, 125, 125, 125, 157, 157, 160, 160, 187, 187, 190, 190, 228, 228, 230, 230, 239, 239, 241, 241, 305, 305, 305, 305, 309, 309, 309, 309, 319, 319, 319, 319, 331, 331, 332, 332, 349, 349, 350, 350, 354, 354, 356, 356, 384, 384, 386, 386, 387, 387, 388, 388, 433, 433, 435, 435, 441, 441, 442, 442]}, "dispersion_cm-1": {"(ζ, 0, 0)": {"ζ = 0": [0, 0, 0, 23, 32, 32, 33, 36, 38, 43, 43, 47, 48, 52, 54, 54, 55, 60, "…", 430, 446, 446, 447, 447], "ζ = 1/4*": [10, 10, 18, 21, 23, 32, 33, 35, 40, 42, 45, 49, 50, 51, 51, "…", 430, 446, 446, 447, 447], "ζ = 1/2": [17, 18, 18, 20, 25, 29, 31, 37, 38, 42, 48, 49, 49, 51, 52, "…", 430, 430, 446, 446, 447, 447]}, "(0, ζ, 0)": {"ζ = 0": [0, 0, 0, 23, 32, 32, 33, 36, 38, 43, 43, 47, 48, 52, 54, 54, 55, 60, "…", 430, 446, 446, 447, 447], "ζ = 1/4*": [9, 16, 30, 31, 33, 37, 38, 44, 45, 48, 49, 49, 50, 52, 56, "…", 432, 443, 444, 445, 445], "ζ = 1/2": [26, 26, 33, 33, 36, 36, 39, 39, 42, 42, 44, 44, 47, 47, 54, 54, 60, 60, 62, 62, 79, 79, 83, 83, 89, 89, 96, 96, 113, 113, "…", 389, 389, 433, 433, 435, 435, 441, 441, 442, 442]}, "(0, 0, ζ)": {"ζ = 0": [0, 0, 0, 23, 32, 32, 33, 36, 38, 43, 43, 47, 48, 52, 54, 54, 55, 60, "…", 430, 446, 446, 447, 447], "ζ = 1/4*": [9, 10, 18, 24, 29, 31, 32, 34, 41, 42, 43, 47, 48, 50, 53, 53, "…", 430, 446, 446, 447, 447], "ζ = 1/2": [15, 15, 26, 26, 28, 28, 33, 33, 41, 41, 43, 43, 50, 50, 52, 52, 57, 57, 65, 65, 79, 79, 80, 80, 92, 92, 96, 96, 106, 106, "…", 389, 389, 429, 429, 430, 430, 446, 446, 447, 447]}}, "density_of_states": {"bin_width_cm-1": 25, "percent_of_modes": [2, 11, 9, 7, 8, 4, 4, 4, 0, 8, 0, 2, 12, 4, 7, 8, 0, 8]}, "mean_frequency_cm-1": 216, "mean_frequency_by_element_cm-1": {"P": 296, "Se": 136}, "debye_temperature_of_the_mean_frequency_K": 414, "widest_gap_cm-1": 54, "branch_groups": [{"branches": 28, "range_cm-1": [0, 97], "kinetic_energy_percent": {"Se": 78, "P": 22}}, {"branches": 12, "range_cm-1": [104, 140], "kinetic_energy_percent": {"Se": 80, "P": 20}}, {"branches": 4, "range_cm-1": [156, 169], "kinetic_energy_percent": {"Se": 85, "P": 15}}, {"branches": 4, "range_cm-1": [184, 191], "kinetic_energy_percent": {"Se": 84, "P": 16}}, {"branches": 8, "range_cm-1": [227, 241], "kinetic_energy_percent": {"P": 57, "Se": 43}}, {"branches": 16, "range_cm-1": [295, 340], "kinetic_energy_percent": {"P": 75, "Se": 25}}, {"branches": 8, "range_cm-1": [348, 366], "kinetic_energy_percent": {"P": 88, "Se": 12}}, {"branches": 8, "range_cm-1": [373, 390], "kinetic_energy_percent": {"P": 84, "Se": 16}}, {"branches": 8, "range_cm-1": [429, 447], "kinetic_energy_percent": {"P": 99}}], "zero_point_energy_meV_per_atom": 40.1, "vibrational_free_energy_meV_per_atom": {"50 K": 39, "100 K": 34, "200 K": 14, "298 K": -15, "600 K": -146, "1000 K": -378}, "vibrational_entropy_J_per_K_mol_atoms": {"50 K": 5.9, "100 K": 13.0, "200 K": 24.4, "298 K": 32.8, "600 K": 49.2, "1000 K": 61.7}, "isochoric_heat_capacity_J_per_K_mol_atoms": {"50 K": 7.6, "100 K": 13.1, "200 K": 19.7, "298 K": 22.2, "600 K": 24.2, "1000 K": 24.7}, "isochoric_specific_heat_at_298_K_J_per_g_K": 0.404, "mean_on_site_force_constant_N_per_m": {"P": 187, "Se": 130}, "rms_displacement_along_one_axis_at_298_K_Å": {"P": 0.163, "Se": 0.172}, "rms_displacement_along_one_axis_at_0_K_Å": {"P": 0.057, "Se": 0.053}, "rms_displacement_by_axis_at_298_K_Å": {"P": {"a": 0.196, "b": 0.13, "c": 0.157}, "Se": {"a": 0.191, "b": 0.146, "c": 0.173}}}, "ground_state": {"method": "r²SCAN+rVV10", "program": "dft", "energy_above_hull_meV_per_atom": 0, "magnetic_order": "none"}, "notes_on_the_results": {"notes": ["The optical frequencies at Γ are without the shift of the longitudinal modes, which takes none above the highest.", "The zone's boundary is listed only where a wave doubles the cell. The softest mode there has 72% of its kinetic energy on Se and 28% on P.", "The remaining notes are on the crystal's structure and ground state.", "Learned potentials relaxed some other structures of this formula and put them higher, and DFT didn't calculate them, so one may still be lower."]}, "run_times": {"this_property": ["r²SCAN+rVV10 single point, 219 runs: from 29 s (32 atoms, 64 k-points) to 3.3 min (64 atoms, 32 k-points) on 16 vCPUs, summing to 5.0 h.", "r²SCAN DFPT permittivity and Born charges with their ground state (32 atoms, 24 k-points, further k-points of its own for the field's response): 85 s on 16 vCPUs (AMD EPYC).", "phonopy, phonon spectrum and thermal properties from given force constants (32 atoms): 8 s on 4 vCPUs (AMD EPYC).", "phonopy, phonon density of states from given force constants (32 atoms): 4 s on 4 vCPUs (AMD EPYC).", "phonopy, phonon dispersion from given force constants (32 atoms): 2 s on 4 vCPUs (AMD EPYC).", "Together these used 80 vCPU-hours."]}}